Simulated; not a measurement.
{"series": "Ions by the loss of Cl from M(CH2Ph)Cl2, in the gas", "what_changes": "the central atom, M", "about": "These values are gathered from the members' own records, and the series may have further members that aren't given here. A pair of members is compared in the methods that have both. The methods disagree on it if two put it in opposite orders, each by more than any stated margin, and it's otherwise too close to tell if one is within that margin. Signs are counted likewise. A percentage is null where the mean size is within the margin. Agreement between methods doesn't show that they're right.", "quantities": [{"quantity": "the threshold at 0 K of dissociative attachment, with the electron on what is lost, in eV", "methods_and_checks": ["A threshold is the least energy that an electron has to bring for the parts at rest, with no barrier or resonance calculated, and a negative one means that the step gives out energy. Single points in PySCF, in a triple-zeta basis with diffuse functions (quadruple zeta for CCSD(T)), on ωB97X-D3(BJ) structures, with a shared spin–orbit shift and, unless the value is vertical, zero-point energy. A member may never have been made. Each ion has the lowest form that any start reached. Other isomers weren't searched for, and may lie lower. Thresholds of attachment aren't checked against measurements."], "members": [{"member": "e⁻ + B(CH2Ph)Cl2 → B(CH2Ph)Cl + Cl⁻", "ωB97M-V": 1.71, "PBE0-D3(BJ)": 1.62, "r²SCAN-D4": 1.51, "B2GP-PLYP-D3(BJ)": 1.65, "CCSD(T)": 1.67}, {"member": "e⁻ + Al(CH2Ph)Cl2 → Al(CH2Ph)Cl + Cl⁻", "ωB97M-V": 1.55, "PBE0-D3(BJ)": 1.41, "r²SCAN-D4": 1.41, "B2GP-PLYP-D3(BJ)": 1.5, "CCSD(T)": 1.56}, {"member": "e⁻ + Ga(CH2Ph)Cl2 → Ga(CH2Ph)Cl + Cl⁻", "ωB97M-V": 0.7, "PBE0-D3(BJ)": 0.69, "r²SCAN-D4": 0.65, "B2GP-PLYP-D3(BJ)": 0.76}, {"member": "e⁻ + In(CH2Ph)Cl2 → In(CH2Ph)Cl + Cl⁻", "ωB97M-V": 0.24, "PBE0-D3(BJ)": 0.16, "r²SCAN-D4": 0.09, "B2GP-PLYP-D3(BJ)": 0.22}], "agreement": {"margin": 0.05, "all methods": {"on_each_member's_sign": {"agree": 4, "disagree": 0}, "on_each_pair's_order": {"agree": 6, "disagree": 0}}, "PBE0-D3(BJ) against ωB97M-V": {"on_each_member's_sign": {"agree": 4, "disagree": 0}, "on_each_pair's_order": {"agree": 6, "disagree": 0}, "mean_difference": -0.08, "mean_absolute_difference_as_percent_of_the_mean_size": 7.6, "mean_absolute_difference_in_changes_between_members_as_percent_of_their_mean_size": 7.6}, "r²SCAN-D4 against ωB97M-V": {"on_each_member's_sign": {"agree": 4, "disagree": 0}, "on_each_pair's_order": {"agree": 6, "disagree": 0}, "mean_difference": -0.135, "mean_absolute_difference_as_percent_of_the_mean_size": 12.9, "mean_absolute_difference_in_changes_between_members_as_percent_of_their_mean_size": 8.7}, "B2GP-PLYP-D3(BJ) against ωB97M-V": {"on_each_member's_sign": {"agree": 4, "disagree": 0}, "on_each_pair's_order": {"agree": 6, "disagree": 0}, "mean_difference": -0.0175, "mean_absolute_difference_as_percent_of_the_mean_size": 4.5, "mean_absolute_difference_in_changes_between_members_as_percent_of_their_mean_size": 7.4}, "CCSD(T) against ωB97M-V": {"on_each_member's_sign": {"agree": 2, "disagree": 0}, "on_each_pair's_order": {"agree": 1, "disagree": 0}, "mean_difference": -0.015, "mean_absolute_difference_as_percent_of_the_mean_size": 1.5, "mean_absolute_difference_in_changes_between_members_as_percent_of_their_mean_size": 31.3}}}, {"quantity": "the threshold at 0 K of dissociative ionisation, in eV", "methods_and_checks": ["A threshold is the least energy that an electron has to bring for the parts at rest, with no barrier or resonance calculated, and a negative one means that the step gives out energy. Single points in PySCF, in a triple-zeta basis with diffuse functions (quadruple zeta for CCSD(T)), on ωB97X-D3(BJ) structures, with a shared spin–orbit shift and, unless the value is vertical, zero-point energy. A member may never have been made. Each ion has the lowest form that any start reached. Other isomers weren't searched for, and may lie lower. The check that follows covers only the members that are marked as within it. On 16 measured thresholds of dissociative ionisation (of halomethanes, three hydrides and three carbonyls), ωB97M-V is off by a mean of 0.25 eV (2.1%), which passes the limit of 3% that was set beforehand, as do its trends."], "members": [{"member": "e⁻ + B(CH2Ph)Cl2 → B(CH2Ph)Cl⁺ (rearranged) + Cl + 2 e⁻", "note": "B(CH2Ph)Cl⁺ has 1 new B–C contact at a bonding distance (1.75 Å). So this value isn't comparable with an intact ion's.", "ωB97M-V": 11.39, "PBE0-D3(BJ)": 11.34, "r²SCAN-D4": 11.32, "B2GP-PLYP-D3(BJ)": 11.36, "CCSD(T)": 11.48}, {"member": "e⁻ + Al(CH2Ph)Cl2 → Al(CH2Ph)Cl⁺ (rearranged) + Cl + 2 e⁻", "note": "Al(CH2Ph)Cl⁺ has 2 new Al–C contacts at a bonding distance (2.16, 2.19 Å). So this value isn't comparable with an intact ion's.", "ωB97M-V": 11.43, "PBE0-D3(BJ)": 11.37, "r²SCAN-D4": 11.43, "B2GP-PLYP-D3(BJ)": 11.44, "CCSD(T)": 11.51}, {"member": "e⁻ + Ga(CH2Ph)Cl2 → Ga(CH2Ph)Cl⁺ + Cl + 2 e⁻", "ωB97M-V": 11.06, "PBE0-D3(BJ)": 10.98, "r²SCAN-D4": 11.07, "B2GP-PLYP-D3(BJ)": 10.99}, {"member": "e⁻ + In(CH2Ph)Cl2 → In(CH2Ph)Cl⁺ + Cl + 2 e⁻", "ωB97M-V": 10.62, "PBE0-D3(BJ)": 10.48, "r²SCAN-D4": 10.55, "B2GP-PLYP-D3(BJ)": 10.48}], "agreement": {"margin": 0.05, "all methods": {"on_each_member's_sign": {"agree": 4, "disagree": 0}, "on_each_pair's_order": {"agree": 5, "disagree": 0, "too_close_to_tell": 1}}, "PBE0-D3(BJ) against ωB97M-V": {"on_each_member's_sign": {"agree": 4, "disagree": 0}, "on_each_pair's_order": {"agree": 5, "disagree": 0, "too_close_to_tell": 1}, "mean_difference": -0.0825, "mean_absolute_difference_as_percent_of_the_mean_size": 0.7, "mean_absolute_difference_in_changes_between_members_as_percent_of_their_mean_size": 10.5}, "r²SCAN-D4 against ωB97M-V": {"on_each_member's_sign": {"agree": 4, "disagree": 0}, "on_each_pair's_order": {"agree": 5, "disagree": 0, "too_close_to_tell": 1}, "mean_difference": -0.0325, "mean_absolute_difference_as_percent_of_the_mean_size": 0.3, "mean_absolute_difference_in_changes_between_members_as_percent_of_their_mean_size": 11.2}, "B2GP-PLYP-D3(BJ) against ωB97M-V": {"on_each_member's_sign": {"agree": 4, "disagree": 0}, "on_each_pair's_order": {"agree": 5, "disagree": 0, "too_close_to_tell": 1}, "mean_difference": -0.0575, "mean_absolute_difference_as_percent_of_the_mean_size": 0.6, "mean_absolute_difference_in_changes_between_members_as_percent_of_their_mean_size": 17.8}, "CCSD(T) against ωB97M-V": {"on_each_member's_sign": {"agree": 2, "disagree": 0}, "on_each_pair's_order": {"agree": 0, "disagree": 0, "too_close_to_tell": 1}, "mean_difference": 0.085, "mean_absolute_difference_as_percent_of_the_mean_size": 0.7, "mean_absolute_difference_in_changes_between_members_as_percent_of_their_mean_size": null}}}, {"quantity": "the threshold at 0 K of dissociative attachment, with the electron on what remains, in eV", "methods_and_checks": ["A threshold is the least energy that an electron has to bring for the parts at rest, with no barrier or resonance calculated, and a negative one means that the step gives out energy. Single points in PySCF, in a triple-zeta basis with diffuse functions (quadruple zeta for CCSD(T)), on ωB97X-D3(BJ) structures, with a shared spin–orbit shift and, unless the value is vertical, zero-point energy. A member may never have been made. Each ion has the lowest form that any start reached. Other isomers weren't searched for, and may lie lower. Thresholds of attachment aren't checked against measurements."], "members": [{"member": "e⁻ + B(CH2Ph)Cl2 → B(CH2Ph)Cl⁻ + Cl", "ωB97M-V": 4.42, "PBE0-D3(BJ)": 4.49, "r²SCAN-D4": 4.45, "B2GP-PLYP-D3(BJ)": 4.44, "CCSD(T)": 4.27}, {"member": "e⁻ + Al(CH2Ph)Cl2 → Al(CH2Ph)Cl⁻ + Cl", "ωB97M-V": 3.23, "PBE0-D3(BJ)": 3.19, "r²SCAN-D4": 3.31, "B2GP-PLYP-D3(BJ)": 3.24, "CCSD(T)": 3.18}, {"member": "e⁻ + Ga(CH2Ph)Cl2 → Ga(CH2Ph)Cl⁻ + Cl", "ωB97M-V": 2.03, "PBE0-D3(BJ)": 2.07, "r²SCAN-D4": 2.08, "B2GP-PLYP-D3(BJ)": 2.07}, {"member": "e⁻ + In(CH2Ph)Cl2 → In(CH2Ph)Cl⁻ + Cl", "ωB97M-V": 1.41, "PBE0-D3(BJ)": 1.38, "r²SCAN-D4": 1.36, "B2GP-PLYP-D3(BJ)": 1.29}], "agreement": {"margin": 0.05, "all methods": {"on_each_member's_sign": {"agree": 4, "disagree": 0}, "on_each_pair's_order": {"agree": 6, "disagree": 0}}, "PBE0-D3(BJ) against ωB97M-V": {"on_each_member's_sign": {"agree": 4, "disagree": 0}, "on_each_pair's_order": {"agree": 6, "disagree": 0}, "mean_difference": 0.01, "mean_absolute_difference_as_percent_of_the_mean_size": 1.6, "mean_absolute_difference_in_changes_between_members_as_percent_of_their_mean_size": 3.9}, "r²SCAN-D4 against ωB97M-V": {"on_each_member's_sign": {"agree": 4, "disagree": 0}, "on_each_pair's_order": {"agree": 6, "disagree": 0}, "mean_difference": 0.0275, "mean_absolute_difference_as_percent_of_the_mean_size": 1.9, "mean_absolute_difference_in_changes_between_members_as_percent_of_their_mean_size": 4.0}, "B2GP-PLYP-D3(BJ) against ωB97M-V": {"on_each_member's_sign": {"agree": 4, "disagree": 0}, "on_each_pair's_order": {"agree": 6, "disagree": 0}, "mean_difference": -0.0125, "mean_absolute_difference_as_percent_of_the_mean_size": 1.7, "mean_absolute_difference_in_changes_between_members_as_percent_of_their_mean_size": 4.8}, "CCSD(T) against ωB97M-V": {"on_each_member's_sign": {"agree": 2, "disagree": 0}, "on_each_pair's_order": {"agree": 1, "disagree": 0}, "mean_difference": -0.1, "mean_absolute_difference_as_percent_of_the_mean_size": 2.6, "mean_absolute_difference_in_changes_between_members_as_percent_of_their_mean_size": 8.4}}}]}